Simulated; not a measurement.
{"formula": "(HBr)2(HI)", "space_group": "Cmc2_1", "property": "electric field gradients and quadrupole couplings", "method": {"name": "r²SCAN+rVV10", "program": "dft", "known_error": "In our tests on 74 crystals, 83 quadrupole couplings of various elements lay typically 10% from the measured ones, and within 25% four times in five, though small ones can be far off."}, "notes": ["The gradients are for atoms at rest. Vzz is the tensor's principal value of largest size. A coupling is the size of eQVzz/h, for the isotope's tabulated quadrupole moment Q (Stone, IAEA, INDC(NDS)-0833, 2021). A site's number counts its element's sites in the structure's order.", "Spin–orbit coupling is left out, which can move the gradients at and beside I. In our tests it moved some heavy elements' by next to nothing, and Bi's in Bi₂Se₃ by over half.", "Our tests had no ²H.", "The remaining notes are on the crystal's structure and ground state.", "In a crystal of molecules, the gap in r²SCAN+rVV10 was typically 35 to 45% narrower than by G₀W₀ in our tests.", "With spin–orbit coupling a gap in r²SCAN+rVV10 is usually too narrow, so it needn't be nearer the real one than the gap without."], "structure": {"cell": {"a": 18.532, "b": 5.556, "c": 5.594}, "sites": [["H", "4a", 0, 0.0501, 0], ["H", "8b", 0.172, 0.4343, 0.1093], ["I", "4a", 0, 0.2689, 0.7976], ["Br", "8b", 0.171, 0.2502, 0.2913]], "relaxed_in": "r²SCAN+rVV10", "starting_structure": "a calculated one from the Alexandria database"}, "values": {"sites": {"H1": {"Vzz_1e21_V_per_m2": 1.15, "asymmetry": 0.04, "isotope": "2H", "quadrupole_coupling_size_MHz": 0.079, "highest_NQR_line_MHz": 0.06}, "H2": {"Vzz_1e21_V_per_m2": 1.74, "asymmetry": 0.02, "isotope": "2H", "quadrupole_coupling_size_MHz": 0.12, "highest_NQR_line_MHz": 0.091}, "I": {"Vzz_1e21_V_per_m2": 81.4, "asymmetry": 0.29, "isotope": "127I", "quadrupole_coupling_size_MHz": 1354, "highest_NQR_line_MHz": 400}, "Br": {"Vzz_1e21_V_per_m2": 62.3, "asymmetry": 0.16, "Vzz_axis": "towards a neighbouring H", "isotope": "79Br", "quadrupole_coupling_size_MHz": 465, "highest_NQR_line_MHz": 233}}}, "ground_state": {"method": "r²SCAN+rVV10", "program": "dft", "energy_above_hull_meV_per_atom": 10, "magnetic_order": "none"}, "notes_on_the_results": {"notes": ["By Löwdin's projections, Br's p orbital along the axis of Vzz holds 1.33 electrons, and the two across it 1.96 each on average. These counts move charge from anions to cations, so they compare only between sites with like neighbours, and to about 0.03 electron. In our tests such counts followed large changes of a gradient, but not always those of about 10%."]}, "run_times": {"this_property": ["r²SCAN+rVV10 single point with electric field gradients (12 atoms, 189 k-points): 32 s on 4 vCPUs (Intel Xeon).", "r²SCAN+rVV10 single point (12 atoms, 189 k-points): 39 s on 4 vCPUs (Intel Xeon).", "Together these used 4.7 vCPU-minutes."]}}